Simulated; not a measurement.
{"formula": "Sn2P2S6", "space_group": "Pc", "property": "vacancy", "of": {"defect": "Sn vacancy", "charge": 0}, "method": {"name": "r²SCAN supercell, relaxed in a fixed cell", "program": "dft", "known_error": "In 25 pure metals the vacancy's energy was 0.3 eV from the measured one on average and up to 1.1 eV off, and five vacancies other than O's in compounds with a gap were 0.2 to 1.1 eV too low; no alloy or metallic compound was checked, and of magnetic compounds only two oxides, whose O vacancies were 0.3 and 0.9 eV too high."}, "notes": ["Only the neutral defect was calculated, though in a crystal with a gap a charged one may cost less.", "An element's sites are numbered in the order in which the structure lists them.", "The values leave out spin–orbit coupling.", "The remaining notes are on the crystal's structure and ground state.", "The gap in r²SCAN is typically 20 to 30% too narrow, by our tests."], "caution": "The crystal's structure or ground state is in some doubt; see the notes after the results.", "structure": {"cell": {"a": 6.601, "b": 7.577, "c": 11.885, "beta": 123.88}, "sites": [["Sn", "2a", 0, 0.1042, 0], ["Sn", "2a", 0.4599, 0.3623, 0.5175], ["P", "2a", 0.08, 0.3628, 0.6414], ["P", "2a", 0.3289, 0.1435, 0.7708], ["S", "2a", 0.101, 0.0527, 0.2494], ["S", "2a", 0.3121, 0.4507, 0.1524], ["S", "2a", 0.4889, 0.0681, 0.6723], ["S", "2a", 0.5569, 0.2309, 0.9612], ["S", "2a", 0.8575, 0.2513, 0.4562], ["S", "2a", 0.905, 0.4525, 0.726]], "relaxed_in": "r²SCAN", "starting_structure": "a measured one from the Crystallography Open Database"}, "values": {"formation_energy_with_its_atom_put_in_its_element_eV": null, "element_as": null, "change_of_net_moment_muB": null}, "ground_state": {"method": "r²SCAN", "program": "dft", "energy_above_hull_meV_per_atom": 0, "magnetic_order": "none"}, "notes_on_the_results": {"notes": ["Its energy isn't settled. Of the 39 atoms over 5.1 Å away, it moves 1 by more than the 0.5 Å that is allowed. The largest such move is Sn's 0.54 Å, so the supercell may be too small for it, or the crystal unstable. In a supercell of 60 atoms that repeats every 10.0 Å, the calculation gave 2.40 eV for the vacancy on Sn1, against grey Sn (space group Fd-3m). A lone vacancy's energy in this crystal may be very different, so nothing here counts as a value. A learned potential (PET-OMat) gave DFT its first guess. Eight further starting structures for DFT had a new bond between two of the vacancy's anions. Those gave no clearly lower form.", "The remaining notes are on the crystal's structure and ground state.", "Its volume ends 8% larger than in the measured structure from which it began, which is beyond the usual error."]}, "run_times": {"this_property": ["The learned potential PET-OMat, relaxations of a supercell with a vacancy (59 atoms, 2 defect positions): 61 s on 16 vCPUs (Intel Xeon).", "r²SCAN relaxation in a fixed cell, 14 runs (4 k-points): from 21 s (59 atoms, 7 steps) to 59 s (59 atoms, 20 steps) on 16 vCPUs (AMD EPYC), summing to 9.2 min.", "r²SCAN single point, 31 runs (59 atoms): from 11 s (4 k-points) to 31 s (18 k-points) on 16 vCPUs (AMD EPYC), summing to 11 min.", "r²SCAN single point, 2 runs (20 atoms): 14 s (12 k-points) and 37 s (54 k-points) on 4 vCPUs (AMD EPYC).", "Together these used 5.7 vCPU-hours.", "Its runs, timed or not, include those on the perfect crystal, but not any shared ones behind its element's energy."]}}